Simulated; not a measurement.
{"formula": "Ti4CO", "space_group": "I4_1md", "property": "plasma frequency and Fermi velocity", "method": {"name": "r²SCAN", "program": "The DFT code and BoltzTraP2 26.3.1", "known_error": "In our tests on 28 metals, its plasma frequencies missed the measured ones by 13% in the median and were mostly too high, most of all in the magnets Fe and FeSn, at 1.7 and 2.6 times the measured."}, "notes": ["BoltzTraP2 interpolated the bands from 834 irreducible k-points. The sums over the Fermi surface are at 300 K, without spin–orbit coupling. The plasma frequency is Drude's, unscreened. All electrons are taken to have one mean free path λ, which isn't calculated. Correlations that make electrons heavier are left out."], "values": {"plasma_frequency_eV": 2.7, "rms_fermi_velocity_1e5_m_per_s": 3.15, "resistivity_times_mean_free_path_1e-16_ohm_m2": 22.7, "lowest_plasma_frequency_eV": 2.28, "highest_plasma_frequency_eV": 3.39, "resistivity_times_mean_free_path_along_best_axis_1e-16_ohm_m2": 14.0, "resistivity_times_mean_free_path_along_worst_axis_1e-16_ohm_m2": 33.2}, "structure": {"cell": {"a": 7.035, "c": 6.112}, "sites": [["Ti", "8b", 0, 0.203, 0], ["Ti", "8b", 0, 0.2043, 0.4949], ["C", "4a", 0, 0, 0.7427], ["O", "4a", 0, 0, 0.2525]], "relaxed_in": "r²SCAN", "starting_structure": "a calculated one from the Open Quantum Materials Database"}, "ground_state": {"method": "r²SCAN", "program": "dft", "energy_above_hull_meV_per_atom": 2, "magnetic_order": "none"}, "notes_on_the_results": {"notes": ["The plasma frequency is 2.28 eV in the ab plane and 3.39 along c, with a root mean square of 2.70.", "The resistivity times λ is 33.2 × 10⁻¹⁶ Ω m² in the ab plane and 14.0 along c, with a harmonic mean of 22.7."]}, "run_times": {"this_property": ["r²SCAN single point with band energies (12 atoms, 7×7×7 k-mesh, bands at 59 k-points): 24 s on 4 vCPUs (AMD EPYC).", "r²SCAN single point with band energies, 6 runs (12 atoms, 7×7×7 k-mesh): from 10 s (bands at 126 k-points) to 33 s (bands at 834 k-points) on 16 vCPUs, summing to 2.2 min.", "BoltzTraP2, band interpolation and Boltzmann transport, 4 runs (12 atoms, 7 bands): from 4 s (59 irreducible k-points) to 9 s (834 irreducible k-points) on 4 vCPUs (AMD EPYC), summing to 22 s.", "Together these used 38 vCPU-minutes."]}}